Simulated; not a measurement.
{"formula": "Mn2V3Sb(PO4)6", "space_group": "P1", "property": "Bader charges", "method": {"name": "r²SCAN+U (U = 1.7 eV on Mn and 1 eV on V), with Bader's analysis of the density", "program": "our DFT code", "known_error": "In our tests on over 100 crystals, our DFT code's and VASP's mean charges of an element differed by 0.01 e in the median, and by about 0.3 e at most, in perchlorates, where our DFT code's match a calculation with all the electrons."}, "notes": ["Sites are numbered by element in the order of the structure's list, and are given only where an element's atoms differ by 0.05 e or more.", "A Bader charge is not an oxidation state: in a salt it's usually smaller, and in an alloy it also counts how the atoms share the space.", "Our own script averages the atoms' charges, and gives any maximum of the density on a bond between two like atoms of a non-metal or metalloid to those atoms.", "The values leave out spin–orbit coupling.", "The remaining notes are on the crystal's structure and ground state.", "In our tests on oxides, the gap in r²SCAN with a U missed measured ones by 0.5 eV on average, and was about as often too wide as too narrow.", "r²SCAN+U can choose the wrong magnetic order, or give one to a crystal that really has none.", "With a U, an order of the d orbitals can distort a crystal far more than it really does."], "caution": "The crystal's structure or ground state is in some doubt; see the notes after the results.", "structure": {"cell": {"a": 8.571, "b": 8.586, "c": 8.588, "alpha": 60.04, "beta": 60.19, "gamma": 89.8}, "sites": [["Mn", "1a", 0, 0, 0], ["Mn", "1a", 0.483, 0.4916, 0.0143], ["V", "1a", 0.071, 0.3556, 0.2843], ["V", "1a", 0.4285, 0.1399, 0.7161], ["V", "1a", 0.5761, 0.8577, 0.2842], ["Sb", "1a", 0.9311, 0.642, 0.713], ["P", "1a", 0.2532, 0.0406, 0.2043], ["P", "1a", 0.254, 0.4547, 0.5008], ["P", "1a", 0.2571, 0.7538, 0.7874], ["P", "1a", 0.7513, 0.5392, 0.4979], ["P", "1a", 0.752, 0.9597, 0.7907], ["P", "1a", 0.7537, 0.2492, 0.2076], ["O", "1a", 0.064, 0.4869, 0.6286], ["O", "1a", 0.0671, 0.8802, 0.4269], ["O", "1a", 0.0688, 0.6922, 0.8143], ["O", "1a", 0.2295, 0.0535, 0.0336], ["O", "1a", 0.2344, 0.2609, 0.6805], ["O", "1a", 0.2341, 0.9126, 0.8235], ["O", "1a", 0.2613, 0.2303, 0.1825], ["O", "1a", 0.2616, 0.4395, 0.3259], ["O", "1a", 0.2689, 0.5877, 0.9652], ["O", "1a", 0.4244, 0.6132, 0.3891], ["O", "1a", 0.429, 0.9986, 0.187], ["O", "1a", 0.4302, 0.8172, 0.5678], ["O", "1a", 0.5678, 0.9864, 0.8176], ["O", "1a", 0.5705, 0.3806, 0.6291], ["O", "1a", 0.5739, 0.1991, 0.4154], ["O", "1a", 0.7393, 0.5602, 0.6782], ["O", "1a", 0.7387, 0.7585, 0.8225], ["O", "1a", 0.7396, 0.4179, 0.0197], ["O", "1a", 0.7637, 0.7349, 0.3272], ["O", "1a", 0.7658, 0.9351, 0.9731], ["O", "1a", 0.7717, 0.0926, 0.1679], ["O", "1a", 0.9293, 0.1105, 0.5743], ["O", "1a", 0.933, 0.5041, 0.381], ["O", "1a", 0.9357, 0.3197, 0.1752]], "relaxed_in": "r²SCAN+U (U = 1.7 eV on Mn and 1 eV on V)", "starting_structure": "a calculated one from the Materials Project"}, "values": {"mean_charges_e": {"Mn": 1.63, "V": 2.08, "Sb": 3.25, "P": 3.9, "O": -1.51}, "charges_of_unlike_sites_e": {"O1": -1.48, "O2": -1.48, "O3": -1.48, "O4": -1.53, "O5": -1.52, "O6": -1.52, "O7": -1.52, "O8": -1.52, "O9": -1.53, "O10": -1.53, "O11": -1.51, "O12": -1.51, "O13": -1.5, "O14": -1.51, "O15": -1.52, "O16": -1.47, "O17": -1.47, "O18": -1.47, "O19": -1.52, "O20": -1.52, "O21": -1.53, "O22": -1.53, "O23": -1.51, "O24": -1.5}, "mean_basin_volumes_Å3": {"Mn": 11.8, "V": 7.8, "Sb": 8.7, "P": 2.8, "O": 15.5}}, "ground_state": {"method": "r²SCAN+U", "program": "our DFT code", "energy_above_hull_meV_per_atom": 15, "magnetic_order": "ferrimagnetic", "kind_of_order_is_decided_in_this_method": false}, "notes_on_the_results": {"notes": ["The remaining notes are on the crystal's structure and ground state.", "The crystal's structure is within 0.1 Å of space group R3.", "The crystal's relaxation began in space group R3 with 36 atoms in the primitive cell, and didn't keep that symmetry.", "The magnetic order is undecided, since the lowest states are too close to rank with confidence."]}, "run_times": {"this_property": ["Our DFT code, r²SCAN+U single point with Bader charges (36 atoms, 90 k-points, spin-polarised): 7.0 min on 16 vCPUs (Intel Xeon)."]}}